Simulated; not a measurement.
{"formula": "OsBr5Cl", "space_group": "P-1", "property": "Mössbauer parameters", "of": {"nucleus": "189Os"}, "method": {"name": "r²SCAN+rVV10", "program": "dft", "known_error": "These runs use the DFT code's usual PAW data, as the ground state did."}, "notes": ["The parameters are for atoms at rest. Velocities are for the γ ray of 36.2 keV. The coupling is eQVzz, for the ground level's tabulated quadrupole moment Q of +860 mb (Stone, IAEA, INDC(NDS)-0833, 2021). A site's number counts its element's sites in the structure's order.", "The hyperfine field rests on the calculated magnetic order, leaves out its orbital and dipolar parts, which can be as large, and isn't given as a value. It has hardly been tested at this nucleus, and may be several times off.", "The isomer shift is against a source of ¹⁸⁹Ir, from the density at the nucleus by a straight line that is fitted to the measured shifts of 5 sites. So few sites, none of them in an alloy, make the known error itself unsure, and three of them are complex ions, which we calculated in salts of our own choice. We haven't compared this nucleus's calculated couplings with measured ones.", "Spin–orbit coupling is left out, which can move the gradients at and beside Os. In our tests it moved some heavy elements' by next to nothing, and Bi's in Bi₂Se₃ by over half.", "The gradients are those of the magnetic state, whose order, uneven filling of the orbitals or slight distortion can give a site a gradient or an asymmetry that the structure's symmetry forbids.", "The gradient at Os depends on how its open d shell is filled, which spin–orbit coupling, left out here, can change. In our tests on four salts of Fe with nearly degenerate d orbitals, the splittings were mostly 1.6 to 3 times too large.", "The remaining notes are on the crystal's structure and ground state.", "The ground state's two gaps alone don't show whether spin–orbit coupling has inverted the bands.", "Without a U, the gap in r²SCAN+rVV10 of a compound with moments on an open d shell can be several times too narrow.", "The magnetic orders were compared without spin–orbit coupling, which is strong on Os, and can change which is lowest.", "r²SCAN+rVV10 can choose the wrong magnetic order, or give one to a crystal that really has none."], "values": {"sites": {"Os1": {"isomer_shift_mm_per_s": 0.43, "quadrupole_coupling_mm_per_s": 19.25, "Vzz_1e21_V_per_m2": 27.0, "asymmetry": 0.41, "Vzz_axis": "towards a neighbouring Br", "contact_hyperfine_field_T": null}, "Os2": {"isomer_shift_mm_per_s": 1.36, "quadrupole_coupling_mm_per_s": -10.28, "Vzz_1e21_V_per_m2": -14.4, "asymmetry": 0.71, "Vzz_axis": "at 51° to its shortest bond (to Br)", "contact_hyperfine_field_T": null}}, "mean_isomer_shift_mm_per_s": 0.9}, "structure": {"cell": {"a": 6.71, "b": 7.478, "c": 9.076, "alpha": 103.71, "beta": 112.01, "gamma": 86.77}, "sites": [["Os", "1a", 0, 0, 0], ["Os", "1b", 0, 0, 0.5], ["Br", "2i", 0.0568, 0.1467, 0.2954], ["Br", "2i", 0.181, 0.7214, 0.0687], ["Br", "2i", 0.2177, 0.2602, 0.7143], ["Br", "2i", 0.2952, 0.5307, 0.6101], ["Br", "2i", 0.3331, 0.8318, 0.5221], ["Cl", "2i", 0.3222, 0.1365, 0.053]], "relaxed_in": "r²SCAN+rVV10", "starting_structure": "a calculated one from the Alexandria database"}, "ground_state": {"method": "r²SCAN+rVV10", "program": "dft", "energy_above_hull_meV_per_atom": 70, "magnetic_order": "antiferromagnetic"}, "notes_on_the_results": {"notes": ["At Os1 the calculation gives a contact hyperfine field of size 54.1 T.", "At Os2 the calculation gives a contact hyperfine field of size 23.6 T.", "By Löwdin's projections in the DFT code, Os1's d orbitals hold 6.35 electrons, and dxy + dx²−y² − (dxz + dyz)/2 − dz² is −0.04, with z along the axis of Vzz; Os2's d orbitals hold 6.76 electrons, and dxy + dx²−y² − (dxz + dyz)/2 − dz² is −0.34, with z along the axis of Vzz. These counts move charge from anions to cations, so they compare only between sites with like neighbours, and to about 0.03 electron. A positive imbalance makes Vzz more positive, but uneven p orbitals, which aren't counted, often outweigh it."]}, "run_times": {"this_property": ["r²SCAN+rVV10 single point with electric field gradients (28 atoms, 140 k-points, spin-polarised): 2.2 min on 16 vCPUs (Intel Xeon).", "r²SCAN+rVV10 single point (28 atoms, 140 k-points, spin-polarised): 8.2 min on 16 vCPUs (Intel Xeon).", "Together these used 2.8 vCPU-hours."]}}